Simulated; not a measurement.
{"subject": "Diffusion of one Ti adatom on bare β-Mo₂N(001)", "series": ["Adatoms on bare β-Mo₂N(001), in which the adatom changes", "Ti adatoms on bare faces of compounds and semiconductors, in which the substrate changes"], "substrate": "The cell has Mo₆₄N₃₂ and one adatom, in 12.01 × 12.01 Å at 90°, and is 21.9 Å high. The slab was cut from the bulk crystal, with 4 atomic layers. The lowest 2 are held at the bulk's places. The best arrangements from annealing with the learned potential PET-MAD-S were at most 0.01 eV lower in DFT. Its lattice constants are r²SCAN+rVV10's. In r²SCAN+rVV10 this slab is slightly lower with weak magnetic moments, which may be an artefact of the functional. The clean slab was relaxed in each semilocal method, also from one random shake, which found nothing lower by over 0.02 eV.", "method": {"rev-vdW-DF2": "Plane-wave PAW in the DFT code, with a cutoff of 510 eV (the middle of a smooth one), 3 × 3 k-points centred on Γ, Gaussian smearing of 0.15 eV extrapolated to zero, and a dipole correction. Spin is collinear, with a free moment. Each site and saddle is converged to 0.03 eV/Å on DFT's own forces, and each saddle's DFT curvature along its path is negative or nearly zero, unless a doubt says otherwise. Forces had an SCF tolerance of 1e-6 eV an atom, which is looser than the default. Each energy had the default, and the program's search for lower electronic states. In a magnetic slab that search keeps the order of the slab's moments.", "r²SCAN+rVV10": "Converged in the same way in the same cell, with a cutoff of 510 eV. rev-vdW-DF2's points didn't give its barriers, so it had a search of its own, from those paths.", "RPBE": "Converged in the same way in the same cell, with a cutoff of 510 eV. rev-vdW-DF2's points didn't give its barriers, so it had a search of its own, from those paths.", "search": "The learned potential PET-MAD-S v1.6.0 and then PET-OMAD-S v1.0.0, corrected to this case's 17 rev-vdW-DF2 points, proposed the structures. From 9 unlike places it found 2 sites and traced 2 paths between sites. Exchange with the surface's atoms isn't covered. Every energy here is DFT's, but which sites a saddle joins, and the stability of each point in other directions, rest on that corrected potential.", "left_out": "The energies have no zero-point or thermal part, and no spin–orbit coupling. The cell is neutral, and the surface has no defects but those named."}, "known_errors": ["Against 87 measured barriers on flat faces, mostly of metals, r²SCAN+rVV10's median error is 26% (0.08 eV), more often too high than too low, which misses our mark of 20%. Between cases that share an adatom or a substrate and differ by over 0.1 eV, it has the right order in 169 of 186 pairs, with a mean error of 47% of the mean difference. The measurements have errors too, and those of different laboratories sometimes differ severalfold. Only 9 of them aren't on metals (Ge(001), Si(001), TiO2(110), graphene), and there the median error is 31% (0.09 eV), or 26% in PBEsol.", "Against 26 measured adsorption energies of metal atoms, nearly all on metals, r²SCAN+rVV10's median error is 26% (0.53 eV; always guessing the measured median gives 15%), and it binds too strongly in 21. That misses our mark of 10%.", "A harder search from other starts, begun on another potential, was made for 19 random cases of this sort (4 slower ones, on the less symmetric faces above all, had not ended, and may do worse). It changed 1 of 18 barriers by over 0.03 eV (+0.12 eV), and 3 more had a value in only one of the searches. Rearranged structures are only met by chance, and it met one over 0.1 eV below the usual search's lowest in 4 of those cases. In one its lowest site was 0.1 eV (3%) lower.", "Thicker or wider slabs of this sort weren't tried with an adatom."], "meanings": "An adsorption energy is from the clean slab and the free atom, and is negative where the atom binds. A barrier for hopping is the highest saddle on the lowest route that was found from the adatom's lowest site to a copy of it, less that site's energy. A structure counts as rearranged, and not as a site, if an atom of the slab has left its place, or if the adatom lies over 2 Å below where it would touch the slab from above (by covalent radii).", "doubts": ["Some of these results are doubtful; see the notes after them."], "energies_eV": {"barrier for hopping, in the easiest direction": {"rev-vdW-DF2": 0.533, "r²SCAN+rVV10": 0.663, "RPBE": 0.505}, "adsorption energy": {"rev-vdW-DF2": -4.744, "r²SCAN+rVV10": -4.228, "RPBE": -3.887}}, "agreement_between_methods": ["The barrier for hopping spans 0.158 eV among these 3 methods, or 28% of their mean size.", "The adsorption energy spans 0.857 eV among these 3 methods, or 20% of their mean size.", "They agree on the sign of each energy that more than one of them gives."], "rates_per_second": {"about": "At 25, 100, 250 and 400 °C, for crossing one copy of that saddle from the site that its barrier counts from, by transition-state theory with no tunnelling or recrossing. Every method takes rev-vdW-DF2's prefactors, which treat the adatom alone, on a held slab, as a quantum harmonic oscillator. The prefactors haven't been checked against measurements, and an error of 0.1 eV in a barrier changes a rate 49-fold at 25 °C and 5.6-fold at 400 °C.", "hopping, in the easiest direction": {"prefactor": "4.2e12, 4.2e12, 4.2e12, 4.2e12 (from vibrations of 4.3, 5.2 and 6.0 THz at the site, and 4.6 and 6.9 THz across the saddle)", "rev-vdW-DF2": "4.1e3, 2.7e5, 3.1e7, 4.3e8", "r²SCAN+rVV10": "2.6e1, 4.7e3, 1.7e6, 4.5e7", "RPBE": "1.2e4, 6.3e5, 5.7e7, 6.9e8", "fastest_over_slowest": "4.7e2, 1.4e2, 33, 15"}}, "routes_in_rev-vdW-DF2": {"barrier for hopping, in the easiest direction": "Routes of this height span the whole plane. On the corrected potential one of them has 2 moves, of 2.8 and 2.8 Å, and advances by (-3.0, -3.0) Å."}, "sites_and_saddles_in_rev-vdW-DF2": {"lowest site": {"nearest_neighbours_A": "2 Mo at 2.57, 2 Mo at 2.59", "height_over_the_clean_slab's_outermost_atom_A": 1.18, "most_displaced_atom_of_the_slab": "N, by 0.09 Å", "adatom's_Bader_charge_e": 0.66, "adatom's_Hirshfeld_moment_muB": 0.0, "change_in_the_work_function_eV": -0.18, "atoms_around_the_adatom_A": "Ti 0.00 0.00 0.00; Mo -1.51 1.50 -1.44; Mo 1.51 -1.51 -1.44; Mo -1.50 -1.50 -1.49; Mo 1.50 1.50 -1.49; Mo 0.00 0.00 -3.22; N 0.01 -3.08 -1.22; N 3.08 -0.01 -1.22; N -0.01 3.08 -1.22; N -3.08 0.01 -1.22; N 1.50 -1.50 -3.48; N -1.50 1.50 -3.48"}, "saddle of the hop": {"energy_over_the_lowest_site_eV": 0.533, "nearest_neighbours_A": "1 Mo at 2.31, 1 N at 2.41, 1 Mo at 2.49", "height_over_the_clean_slab's_outermost_atom_A": 1.43, "most_displaced_atom_of_the_slab": "N, by 0.13 Å", "adatom's_Bader_charge_e": 0.73, "adatom's_Hirshfeld_moment_muB": 0.0, "change_in_the_work_function_eV": -0.29, "adatom's_rough_share_of_the_motion_along_the_path": 0.95, "atoms_around_the_adatom_A": "Ti 0.00 0.00 0.00; Mo -1.38 -0.41 -1.80; N 0.18 -1.94 -1.42; Mo 1.78 -0.39 -1.70; Mo -1.27 2.51 -1.70; N -2.92 1.11 -1.52; Mo 1.63 2.53 -1.75; Mo 0.23 1.11 -3.52; N 3.24 1.10 -1.45; Mo -1.36 -3.45 -1.70; Mo 0.16 -1.92 -3.60; N 1.67 -0.43 -3.74"}, "other site 1": {"energy_over_the_lowest_site_eV": 0.041, "nearest_neighbours_A": "1 N at 1.90, 1 Mo at 2.54, 2 Mo at 2.87", "height_over_the_clean_slab's_outermost_atom_A": 1.54, "most_displaced_atom_of_the_slab": "N, by 0.32 Å", "adatom's_Bader_charge_e": 0.77, "adatom's_Hirshfeld_moment_muB": 0.0, "change_in_the_work_function_eV": -0.34, "atoms_around_the_adatom_A": "Ti 0.00 0.00 0.00; N -0.32 0.32 -1.85; Mo 1.24 -1.24 -1.85; Mo -1.82 -1.33 -1.78; Mo 1.33 1.82 -1.78; Mo -1.79 1.79 -1.90; Mo -0.24 0.24 -3.86; N 2.75 -2.75 -1.58"}}, "in_the_other_searches": {"r²SCAN+rVV10": {"lowest site": {"nearest_neighbours_A": "1 N at 1.89, 1 Mo at 2.67, 2 Mo at 2.86, 1 Mo at 2.99", "size_of_the_adatom's_moment_muB": 0.71}, "saddle of the easiest hop": {"nearest_neighbours_A": "1 N at 2.23, 1 Mo at 2.28, 1 Mo at 2.49", "size_of_the_adatom's_moment_muB": 0.07}}, "RPBE": {"lowest site": {"nearest_neighbours_A": "1 N at 1.90, 1 Mo at 2.65, 1 Mo at 2.87, 1 Mo at 2.88, 1 Mo at 3.03", "size_of_the_adatom's_moment_muB": 0.1}, "saddle of the easiest hop": {"nearest_neighbours_A": "1 Mo at 2.34, 1 N at 2.44, 1 Mo at 2.52", "size_of_the_adatom's_moment_muB": 0.0}}}, "clean_surface": {"work_function_eV": {"rev-vdW-DF2": 4.14, "r²SCAN+rVV10": 3.77, "RPBE": 3.64}, "top_layer's_d_band_centre_from_the_Fermi_level_eV": {"rev-vdW-DF2": {"Mo": -0.27}}, "largest_Hirshfeld_moment_of_an_atom_muB": {"rev-vdW-DF2": 0.0, "r²SCAN+rVV10": 0.51, "RPBE": 0.0}}, "free_atom": {"moment_muB": {"rev-vdW-DF2": 3.5, "r²SCAN+rVV10": 4.0, "RPBE": 3.7}, "note": "Each is that method's lowest state, while the real atom has 2 unpaired electrons (by ASE's table)."}, "notes_on_the_results": {"doubts": ["The clean slab is magnetic in r²SCAN+rVV10 (up to 0.51 μB on an atom), but not in rev-vdW-DF2 and RPBE. That magnetism may be an error of the functional, which its values then carry."]}, "run_times": ["r²SCAN+rVV10 relaxation of a clean slab (96 atoms): 3,805 s on 16 vCPUs (AMD EPYC).", "rev-vdW-DF2 relaxation of a clean slab, 2 runs (96 atoms): 217 to 707 s each on 16 vCPUs (AMD EPYC).", "search for sites and paths on the learned potential PET-MAD-S v1.6.0 (97 atoms): 210 s on 8 vCPUs (AMD EPYC).", "rev-vdW-DF2 single points that steer the search in the DFT code, 4 runs (97 atoms): 263 to 902 s each on 16 vCPUs (AMD EPYC, AMD EPYC 9755, Intel Xeon).", "search for sites and paths on the learned potential PET-OMAD-S v1.0.0, corrected to the DFT points so far, 7 runs (97 atoms): 148 to 517 s each on 8 vCPUs (AMD EPYC, Intel Xeon).", "rev-vdW-DF2 points that settle a minimum, and its search for lower states, in the DFT code, 2 runs (97 atoms): 766 to 1,223 s each on 16 vCPUs (AMD EPYC, AMD EPYC 9755).", "rev-vdW-DF2 points that settle a saddle, and its search for lower states, in the DFT code (97 atoms): 1,290 s on 16 vCPUs (AMD EPYC).", "rev-vdW-DF2 single point of a clean slab, with the search for lower states, in the DFT code (96 atoms): 525 s on 16 vCPUs (AMD EPYC).", "rev-vdW-DF2 states of a free atom in the DFT code (1 atoms): 124 s on 8 vCPUs (AMD EPYC).", "rev-vdW-DF2 single points for the adatom's vibrations in the DFT code, 2 runs (97 atoms): 275 to 483 s each on 16 vCPUs (AMD EPYC, Intel Xeon).", "r²SCAN+rVV10 single point of a clean slab, with the search for lower states, in the DFT code (96 atoms): 1,159 s on 16 vCPUs (AMD EPYC).", "r²SCAN+rVV10 states of a free atom in the DFT code (1 atoms): 75 s on 8 vCPUs (AMD EPYC).", "r²SCAN+rVV10 points that settle a minimum, and its search for lower states, in the DFT code, 2 runs (97 atoms): 1,872 to 2,577 s each on 32 vCPUs (AMD EPYC 9755, Intel Xeon).", "r²SCAN+rVV10 points that settle a saddle, and its search for lower states, in the DFT code, 2 runs (97 atoms): 2,178 to 3,444 s each on 32 vCPUs (AMD EPYC 9755, Intel Xeon).", "r²SCAN+rVV10 single points that steer the search in the DFT code, 5 runs (97 atoms): 1,199 to 3,605 s each on 16 vCPUs (AMD EPYC, Intel Xeon).", "convergence of a site or saddle in the DFT code, with no result as it ran out of memory: 2,573 s on 16 vCPUs (Intel Xeon).", "r²SCAN+rVV10 points that settle a minimum, and its search for lower states, in the DFT code (97 atoms): 5,233 s on 16 vCPUs (Intel Xeon).", "RPBE relaxation of a clean slab, 2 runs (96 atoms): 234 to 774 s each on 16 vCPUs (AMD EPYC).", "RPBE single point of a clean slab, with the search for lower states, in the DFT code (96 atoms): 645 s on 16 vCPUs (AMD EPYC).", "RPBE states of a free atom in the DFT code (1 atoms): 61 s on 8 vCPUs (AMD EPYC).", "RPBE points that settle a minimum, and its search for lower states, in the DFT code, 2 runs (97 atoms): 847 to 6,731 s each on 16 vCPUs (AMD EPYC, Intel Xeon).", "RPBE points that settle a saddle, and its search for lower states, in the DFT code (97 atoms): 1,674 s on 16 vCPUs (Intel Xeon 6975P-C).", "RPBE single points that steer the search in the DFT code, 2 runs (97 atoms): 64 to 232 s each on 16 vCPUs (AMD EPYC)."]}